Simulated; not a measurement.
{"formula": "Cd3AsI2Br", "space_group": "Pm", "property": "refractive index and optical absorption", "method": {"name": "r²SCAN+rVV10 by independent particles, moved to HSE06's gap, without excitons, local fields, phonons or spin–orbit coupling", "program": "dft", "known_error": "In our tests on 54 crystals with direct gaps over 1.2 eV, it missed the refractive index measured below the gap by 3% on average, while Abbe numbers were about a quarter too high, and absorption near the edge was often only half the measured."}, "notes": ["If p, d or f levels of I form a band edge, spin–orbit coupling mixes them, which can shrink the spread between polarisations.", "The onsets share the error of HSE06's gap. In our tests on 150 semiconductors to which it gave 1 to 4 eV, HSE06 missed the measured gap by 0.3 eV on average, and was up to about 1 eV too narrow in ionic ones.", "The remaining notes are on the crystal's structure and ground state.", "The gap in r²SCAN+rVV10 is typically 20 to 30% too narrow, by our tests."], "caution": "Some of these results are doubtful; see the notes after them.", "values": {"refractive_index_at_long_wavelengths": 2.28, "electronic_permittivity": 5.21, "refractive_index_at_589_nm": 2.55, "refractive_index_at_589_nm_by_polarisation": {"at 16° from a": 2.46, "at 17° from c": 2.58, "along b": 2.62}, "birefringence_at_long_wavelengths": 0.068, "birefringence_at_589_nm": 0.16, "abbe_number": null, "onset_of_direct_absorption_at_1_per_μm_eV": 1.97, "onset_above_band_gap_eV": 0.11, "onset_of_direct_absorption_at_10_per_μm_eV": 2.97, "direct_absorption_at_589_nm_per_μm": 1.9, "efficiency_of_an_ideal_solar_cell_0.5_μm_thick_by_direct_absorption_percent": 22.1}, "structure": {"cell": {"a": 7.238, "b": 4.532, "c": 7.634, "beta": 90.97}, "sites": [["Cd", "1a", 0, 0, 0], ["Cd", "1a", 0.4865, 0, 0.7532], ["Cd", "1b", 0.0473, 0.5, 0.569], ["As", "1a", 0.1384, 0, 0.6967], ["I", "1b", 0.153, 0.5, 0.1981], ["I", "1b", 0.6372, 0.5, 0.5529], ["Br", "1a", 0.6441, 0, 0.0682]], "relaxed_in": "r²SCAN+rVV10", "starting_structure": "a calculated one, made by putting other elements into a structure from the Materials Project or the Crystallography Open Database and relaxing it with the learned potential PET-OMat"}, "ground_state": {"method": "r²SCAN+rVV10", "program": "dft", "energy_above_hull_meV_per_atom": 33, "magnetic_order": "none"}, "notes_on_the_results": {"notes": ["Every transition is moved up by 0.44 eV, which makes the least direct gap 1.86 eV, as in HSE06. That is also its band gap.", "The transition across r²SCAN+rVV10's least direct gap, at Γ, is allowed: its Kane energy 2|p|²/m is 2.72 eV, as a mean over polarisations.", "Some polarisation reaches 1 per μm at 1.88 eV, and at 2.50 eV all of them do, a spread of 0.63 eV. The first polarisation lies along b and the last at 19° from a, 90° apart.", "Up to 9 eV, the mean ε₂, smoothed by 0.1 eV, has peaks of 6.1 at 4.6 eV and 7.0 at 6.4 eV.", "Light of 589 nm lies above the direct gap, so the index there is the real part of a complex one, which we haven't tested and which can change fast with the wavelength. The mean index rises by 0.1047 from 656 to 486 nm, for an Abbe number of 14.8, which doesn't count, since the crystal absorbs at or near those wavelengths.", "Sunlight (AM1.5G) offers 18.0 mA/cm² above the band gap of 1.86 eV, of which a film 500 nm thick on a mirror, with no reflection at its front, absorbs 15.4. With only the radiative loss of a perfect absorber with that gap, a film's efficiency would be 22.1%.", "Spin–orbit coupling, which is left out, narrows the least direct gap by 0.07 eV, and may move the onsets by as much."]}, "run_times": {"this_property": ["HSE06 single point with band energies (7 atoms, 72 k-points, bands at 2 k-points): 57 s on 16 vCPUs (Intel Xeon).", "r²SCAN+rVV10 single point with independent-particle optics (7 atoms, 72 k-points, 36-point k-mesh for the optics, 101 bands, k·p interpolation between the k-points): 60 s on 4 vCPUs (Intel Xeon).", "r²SCAN+rVV10 single point with independent-particle optics (7 atoms, 72 k-points, 1 k-point for the optics, 13 empty bands): 42 s on 4 vCPUs (Intel Xeon).", "Together these used 22 vCPU-minutes."]}}